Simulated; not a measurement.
{"formula": "ScAl2CON", "space_group": "R-3m", "property": "lattice thermal conductivity", "of": {"temperature_K": 300}, "method": {"name": "the phonons' Boltzmann equation with three-phonon, four-phonon and isotope scattering, and wave-like tunnelling between branches, on forces from r²SCAN", "program": "The DFT code, phono3py 4.13 and FourPhonon 1.3, with our own scripts for the force constants", "known_error": "In our test of r²SCAN near 300 K on 44 crystals that are bonded in three dimensions, it lay typically 13% above single crystals' measured values and 50% above polycrystals', and one in ten was off by a factor of 2."}, "notes": ["The crystal is taken as perfectly ordered, and any mixing of its elements on one kind of site, as in a solid solution, would usually lower the conductivity, and greatly if their masses differ widely.", "The conductivity is a mean over directions, for the perfect lattice as it is at 0 K, whether or not that survives to this temperature.", "The force constants were fitted to the forces in 90 randomly displaced supercells, with Born charges found by perturbation theory with r²SCAN.", "The strongest bonds set the cubic forces' share, which says little of a loosely held atom.", "The carriers' medians are weighted by the heat that each mode carries, and that of the free path needn't be the product of the other two. These medians follow whichever modes still carry the heat, so more scattering can raise them.", "Branches are counted from the lowest at each wavevector.", "The phonons' mesh has 675 wavevectors, and a listed mode's share of the heat is that of all its equivalent wavevectors together. The modes nearest Γ also stand for the longer waves that the mesh misses, so their shares, and those of the lowest frequencies, depend on the mesh.", "Tunnelling between branches is in the conductivity, and is left out of the shares of the heat and of the medians.", "The grains' walls are taken to scatter every phonon. The values by axis within one grain have the bulk crystal's tunnelling.", "An element's sites are numbered in the order in which the structure lists them.", "Wavevectors q are in the reciprocal axes of the conventional cell."], "caution": "The crystal's structure or ground state is in some doubt; see the notes after the results.", "values": {"conductivity_W_per_m_K": 29, "conductivity_by_axis_W_per_m_K": {"a": 32, "b": 32, "c": 21}, "isotopically_pure_conductivity_W_per_m_K": 29, "conductivity_in_100_nm_grains_W_per_m_K": 15, "conductivity_by_axis_within_one_100_nm_grain_W_per_m_K": {"a": 18, "b": 18, "c": 8.2}, "frequency_below_which_heat_is_carried_in_100_nm_grains_cm-1": {"50%": 208, "90%": 388}, "percent_of_heat_by_the_lowest_three_branches_in_100_nm_grains": 30, "lattice_thermal_diffusivity_mm2_per_s": 11, "isochoric_heat_capacity_MJ_per_m3_K": 2.52, "heat_carriers": {"median_free_path_nm": 93, "median_speed_km_per_s": 5.5, "median_lifetime_ps": 16, "percent_of_heat_capacity_that_carries_half_the_heat": 0.68}, "frequency_below_which_heat_is_carried_cm-1": {"50%": 111, "90%": 331}, "percent_of_heat_by_frequency_cm-1": {"0 to 50": 16, "50 to 100": 28, "100 to 150": 16, "150 to 200": 10, "200 to 250": 8, "250 to 300": 8, "300 to 350": 6, "350 to 400": 3, "over 400": 5}, "percent_of_heat_by_branch": {"1": 15, "2": 22, "3": 16, "4": 6, "5": 11, "6": 4, "7 to 36": 26}, "modes_that_carry_the_most_heat": [{"branch": 3, "at": "q = (1/15, 0, 0)", "equivalent_wavevectors": 6, "frequency_cm-1": 82, "speed_km_per_s": 9.9, "lifetime_ps": 38, "percent_of_heat": 6.4}, {"branch": 2, "at": "q = (1/15, 0, 0)", "equivalent_wavevectors": 6, "frequency_cm-1": 50, "speed_km_per_s": 6.1, "lifetime_ps": 97, "percent_of_heat": 6.2}, {"branch": 1, "at": "q = (1/15, 0, 0)", "equivalent_wavevectors": 6, "frequency_cm-1": 49, "speed_km_per_s": 6.1, "lifetime_ps": 79, "percent_of_heat": 5.1}, {"branch": 2, "at": "q = (1/15, 0, 1)", "equivalent_wavevectors": 6, "frequency_cm-1": 70, "speed_km_per_s": 6.1, "lifetime_ps": 82, "percent_of_heat": 4.8}, {"branch": 5, "at": "q = (0, 1/15, 1)", "equivalent_wavevectors": 6, "frequency_cm-1": 111, "speed_km_per_s": 9.9, "lifetime_ps": 30, "percent_of_heat": 4.4}, {"branch": 3, "at": "q = (0, 0, 1)", "equivalent_wavevectors": 2, "frequency_cm-1": 68, "speed_km_per_s": 9.1, "lifetime_ps": 56, "percent_of_heat": 3.0}, {"branch": 1, "at": "q = (0, 0, 1)", "equivalent_wavevectors": 2, "frequency_cm-1": 46, "speed_km_per_s": 5.9, "lifetime_ps": 100, "percent_of_heat": 2.4}, {"branch": 2, "at": "q = (0, 0, 1)", "equivalent_wavevectors": 2, "frequency_cm-1": 46, "speed_km_per_s": 5.9, "lifetime_ps": 100, "percent_of_heat": 2.4}], "heat_capacity_weighted_anharmonic_linewidth_percent_of_frequency": 0.91, "cubic_forces_at_classical_thermal_displacements_percent_of_harmonic": 13, "four_phonon_percent_of_heat_carrying_phonons_scattering": 4, "tunnelling_percent_of_conductivity": 1}, "structure": {"cell": {"a": 3.226, "c": 44.404}, "sites": [["Sc", "3a", 0, 0, 0], ["Sc", "3b", 0, 0, 0.5], ["Al", "6c", 0, 0, 0.1172], ["Al", "6c", 0, 0, 0.2686], ["C", "6c", 0, 0, 0.1996], ["O", "6c", 0, 0, 0.3104], ["N", "6c", 0, 0, 0.0734]], "relaxed_in": "r²SCAN", "starting_structure": "a calculated one from the Materials Cloud three-dimensional crystals database, as copied in the data set Massive Atomic Diversity"}, "ground_state": {"method": "r²SCAN", "program": "dft", "energy_above_hull_meV_per_atom": 24, "magnetic_order": "none"}, "notes_on_the_results": {"notes": ["The conductivity would be 4% higher without four-phonon scattering, and unchanged in the relaxation-time approximation.", "Our own correction for the longest sound waves, which phono3py's mesh samples poorly, gives 17% of the conductivity.", "By the fitted force constants, the lowest optical mode at Γ is 116 cm⁻¹, moving the atoms mostly perpendicular to c, with 65% of its kinetic energy on Sc (40% on Sc1 and 25% on Sc2), 15% on O and 13% on Al (12% on Al1); and the lowest mode of the waves that double the cell, at q = (0, 0, 3/2), is 65 cm⁻¹, moving the atoms mostly perpendicular to c, with 45% of its kinetic energy on Al (31% on Al1 and 14% on Al2), 33% on Sc (33% on Sc2) and 14% on C.", "A separate calculation of its harmonic spectrum, by frozen waves, found no imaginary mode at its own wavevectors.", "The remaining notes are on the crystal's structure and ground state.", "In r²SCAN, a gap as narrow as this crystal's is often half the real one, or less."]}, "run_times": {"this_property": ["Drawing of randomly displaced supercells: 1 s on 4 vCPUs (AMD EPYC).", "r²SCAN single point, 59 runs: from 10 s (36 atoms, 48 k-points) to 30 s (60 atoms, 30 k-points) on 16 vCPUs, summing to 19 min.", "r²SCAN single point, 33 runs: from 24 s (36 atoms, 48 k-points) to 4.4 min (60 atoms, 72 k-points) on 4 vCPUs, summing to 37 min.", "r²SCAN single point, 2 runs: 3 s (48 atoms, 40 k-points) and 3 s (60 atoms, 30 k-points) on one H100 GPU.", "r²SCAN DFPT permittivity and Born charges with their ground state (12 atoms, 200 k-points, 675-point k-mesh for the density and further k-points of its own for the field's response): 39 s on 16 vCPUs (AMD EPYC).", "phono3py and FourPhonon, phonon Boltzmann transport with three-phonon scattering and randomly sampled four-phonon processes, after a fit of force constants to given forces (12 atoms, 675 three-phonon q-points): 3.5 min on 16 vCPUs (AMD EPYC).", "Together these used 8.7 vCPU-hours and 6 s of an H100."]}}